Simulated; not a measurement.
{"formula": "LiSrPO4", "space_group": "P6_1", "property": "infrared spectrum", "method": {"name": "r²SCAN, from the harmonic vibrations at Γ and the Born charges", "program": "dft", "known_error": "In our tests of r²SCAN on 200 measured infrared and Raman lines of 41 crystals, half of the frequencies were within 1.6% and nine in ten within 7%, soft ones worst, but no intensity was compared with a measurement."}, "notes": ["By symmetry, the optical modes are 21E2, seen in Raman spectra alone; 20A + 20E1, seen in both Raman and infrared spectra; and 21B, seen in neither.", "Only a few kinds of bond are examined in naming a mode's motion, so it may also stretch others.", "The lines are at their harmonic, transverse frequencies. Stability away from Γ wasn't calculated. Intensities are areas, averaged over directions and for a mole of the formula as it's written. A relative one has the largest as 100, and is null where symmetry forbids the line. Brackets give the direction of the field that is absorbed. Only the main shares of the kinetic energy are given.", "The remaining notes are on the crystal's structure and ground state.", "The gap in r²SCAN is typically 20 to 30% too narrow, by our tests."], "caution": "Some of these results are doubtful; see the notes after them.", "values": {"infrared_active_lines": 40, "strongest_line_cm-1": 998, "its_intensity_km_per_mol": 836, "total_intensity_km_per_mol": 3959, "highest_polar_longitudinal_frequency_cm-1": 1115, "lines": [{"frequency_cm-1": 48, "symmetry": "A (∥ c)", "relative_intensity": 0, "raman_active": true, "kinetic_energy": "Sr 47%, O 34%, P 16%"}, {"frequency_cm-1": 49, "symmetry": "E2", "relative_intensity": null, "raman_active": true, "kinetic_energy": "Sr 51%, O 32%"}, {"frequency_cm-1": 51, "symmetry": "A (∥ c)", "relative_intensity": 0, "raman_active": true, "kinetic_energy": "Sr 48%, O 34%, P 15%"}, {"frequency_cm-1": 78, "symmetry": "E1 (⊥ c)", "relative_intensity": 0, "raman_active": true, "kinetic_energy": "Sr 45%, O 37%"}, {"frequency_cm-1": 80, "symmetry": "B", "relative_intensity": null, "raman_active": false, "kinetic_energy": "O 45%, Sr 40%"}, {"frequency_cm-1": 88, "symmetry": "E1 (⊥ c)", "relative_intensity": 0, "raman_active": true, "kinetic_energy": "Sr 54%, O 32%"}, {"frequency_cm-1": 90, "symmetry": "B", "relative_intensity": null, "raman_active": false, "kinetic_energy": "Sr 73%, O 18%"}, {"frequency_cm-1": 95, "symmetry": "E2", "relative_intensity": null, "raman_active": true, "kinetic_energy": "O 47%, Sr 41%"}, {"frequency_cm-1": 113, "symmetry": "B", "relative_intensity": null, "raman_active": false, "kinetic_energy": "O 44%, Sr 41%"}, {"frequency_cm-1": 117, "symmetry": "E2", "relative_intensity": null, "raman_active": true, "kinetic_energy": "Sr 57%, O 33%"}, {"frequency_cm-1": 120, "symmetry": "A (∥ c)", "relative_intensity": 3, "raman_active": true, "kinetic_energy": "O 49%, Sr 43%"}, {"frequency_cm-1": 124, "symmetry": "E1 (⊥ c)", "relative_intensity": 8, "raman_active": true, "kinetic_energy": "O 50%, Sr 41%"}, {"frequency_cm-1": 139, "symmetry": "A (∥ c)", "relative_intensity": 3, "raman_active": true, "kinetic_energy": "O 62%, Sr 29%"}, {"frequency_cm-1": 147, "symmetry": "E1 (⊥ c)", "relative_intensity": 14, "raman_active": true, "kinetic_energy": "O 55%, Sr 36%"}, {"frequency_cm-1": 150, "symmetry": "E2", "relative_intensity": null, "raman_active": true, "kinetic_energy": "Sr 53%, O 36%"}, {"frequency_cm-1": 157, "symmetry": "E2", "relative_intensity": null, "raman_active": true, "kinetic_energy": "O 49%, Sr 37%"}, {"frequency_cm-1": 161, "symmetry": "B", "relative_intensity": null, "raman_active": false, "kinetic_energy": "O 43%, Sr 41%, P 15%"}, {"frequency_cm-1": 165, "symmetry": "B", "relative_intensity": null, "raman_active": false, "kinetic_energy": "O 85%", "motion": "turns PO₄ groups"}, {"frequency_cm-1": 176, "symmetry": "E2", "relative_intensity": null, "raman_active": true, "kinetic_energy": "O 63%, Sr 24%"}, {"frequency_cm-1": 181, "symmetry": "B", "relative_intensity": null, "raman_active": false, "kinetic_energy": "Sr 78%, O 17%"}, {"frequency_cm-1": 186, "symmetry": "A (∥ c)", "relative_intensity": 6, "raman_active": true, "kinetic_energy": "Sr 49%, O 36%"}, {"frequency_cm-1": 187, "symmetry": "E1 (⊥ c)", "relative_intensity": 7, "raman_active": true, "kinetic_energy": "O 73%, Sr 17%", "motion": "turns PO₄ groups"}, {"frequency_cm-1": 192, "symmetry": "A (∥ c)", "relative_intensity": 1, "raman_active": true, "kinetic_energy": "O 70%, Sr 19%", "motion": "turns PO₄ groups"}, {"frequency_cm-1": 201, "symmetry": "E1 (⊥ c)", "relative_intensity": 7, "raman_active": true, "kinetic_energy": "O 57%, Sr 25%"}, {"frequency_cm-1": 211, "symmetry": "E2", "relative_intensity": null, "raman_active": true, "kinetic_energy": "O 62%, P 18%"}, {"frequency_cm-1": 215, "symmetry": "A (∥ c)", "relative_intensity": 6, "raman_active": true, "kinetic_energy": "O 77%, Sr 16%", "motion": "turns PO₄ groups"}, {"frequency_cm-1": 221, "symmetry": "B", "relative_intensity": null, "raman_active": false, "kinetic_energy": "O 60%, P 33%", "motion": "shifts PO₄ groups"}, {"frequency_cm-1": 242, "symmetry": "E1 (⊥ c)", "relative_intensity": 0, "raman_active": true, "kinetic_energy": "O 50%, Sr 30%"}, {"frequency_cm-1": 246, "symmetry": "E2", "relative_intensity": null, "raman_active": true, "kinetic_energy": "O 73%", "motion": "turns PO₄ groups"}, {"frequency_cm-1": 251, "symmetry": "B", "relative_intensity": null, "raman_active": false, "kinetic_energy": "O 89%", "motion": "turns PO₄ groups"}, {"frequency_cm-1": 269, "symmetry": "B", "relative_intensity": null, "raman_active": false, "kinetic_energy": "O 82%", "motion": "turns PO₄ groups"}, {"frequency_cm-1": 281, "symmetry": "E2", "relative_intensity": null, "raman_active": true, "kinetic_energy": "O 86%", "motion": "turns PO₄ groups"}, {"frequency_cm-1": 288, "symmetry": "E1 (⊥ c)", "relative_intensity": 0, "raman_active": true, "kinetic_energy": "O 93%", "motion": "turns PO₄ groups"}, {"frequency_cm-1": 289, "symmetry": "A (∥ c)", "relative_intensity": 0, "raman_active": true, "kinetic_energy": "O 95%", "motion": "turns PO₄ groups"}, {"frequency_cm-1": 373, "symmetry": "B", "relative_intensity": null, "raman_active": false, "kinetic_energy": "Li 74%, O 22%"}, {"frequency_cm-1": 375, "symmetry": "A (∥ c)", "relative_intensity": 25, "raman_active": true, "kinetic_energy": "Li 88%"}, {"frequency_cm-1": 386, "symmetry": "E2", "relative_intensity": null, "raman_active": true, "kinetic_energy": "Li 67%, O 27%"}, {"frequency_cm-1": 396, "symmetry": "B", "relative_intensity": null, "raman_active": false, "kinetic_energy": "O 64%, Li 35%", "motion": "bends PO₄ groups"}, {"frequency_cm-1": 399, "symmetry": "E2", "relative_intensity": null, "raman_active": true, "kinetic_energy": "O 61%, Li 37%", "motion": "bends PO₄ groups"}, {"frequency_cm-1": 401, "symmetry": "E1 (⊥ c)", "relative_intensity": 7, "raman_active": true, "kinetic_energy": "O 53%, Li 45%"}, {"frequency_cm-1": 412, "symmetry": "A (∥ c)", "relative_intensity": 0, "raman_active": true, "kinetic_energy": "Li 61%, O 37%"}, {"frequency_cm-1": 412, "symmetry": "E1 (⊥ c)", "relative_intensity": 4, "raman_active": true, "kinetic_energy": "Li 50%, O 43%"}, {"frequency_cm-1": 418, "symmetry": "A (∥ c)", "relative_intensity": 0, "raman_active": true, "kinetic_energy": "O 97%", "motion": "bends PO₄ groups"}, {"frequency_cm-1": 429, "symmetry": "E1 (⊥ c)", "relative_intensity": 12, "raman_active": true, "kinetic_energy": "O 49%, Li 47%"}, {"frequency_cm-1": 433, "symmetry": "E2", "relative_intensity": null, "raman_active": true, "kinetic_energy": "O 56%, Li 43%"}, {"frequency_cm-1": 434, "symmetry": "B", "relative_intensity": null, "raman_active": false, "kinetic_energy": "O 57%, Li 42%"}, {"frequency_cm-1": 467, "symmetry": "A (∥ c)", "relative_intensity": 0, "raman_active": true, "kinetic_energy": "O 67%, Li 33%", "motion": "bends PO₄ groups"}, {"frequency_cm-1": 468, "symmetry": "E1 (⊥ c)", "relative_intensity": 8, "raman_active": true, "kinetic_energy": "O 68%, Li 31%", "motion": "bends PO₄ groups"}, {"frequency_cm-1": 469, "symmetry": "B", "relative_intensity": null, "raman_active": false, "kinetic_energy": "O 70%, Li 28%", "motion": "bends PO₄ groups"}, {"frequency_cm-1": 469, "symmetry": "E2", "relative_intensity": null, "raman_active": true, "kinetic_energy": "O 70%, Li 28%", "motion": "bends PO₄ groups"}, {"frequency_cm-1": 527, "symmetry": "B", "relative_intensity": null, "raman_active": false, "kinetic_energy": "Li 49%, O 41%"}, {"frequency_cm-1": 529, "symmetry": "E2", "relative_intensity": null, "raman_active": true, "kinetic_energy": "Li 51%, O 39%"}, {"frequency_cm-1": 534, "symmetry": "E1 (⊥ c)", "relative_intensity": 25, "raman_active": true, "kinetic_energy": "Li 52%, O 37%"}, {"frequency_cm-1": 536, "symmetry": "A (∥ c)", "relative_intensity": 0, "raman_active": true, "kinetic_energy": "Li 52%, O 37%"}, {"frequency_cm-1": 563, "symmetry": "A (∥ c)", "relative_intensity": 3, "raman_active": true, "kinetic_energy": "O 69%, P 27%", "motion": "bends PO₄ groups"}, {"frequency_cm-1": 567, "symmetry": "E1 (⊥ c)", "relative_intensity": 10, "raman_active": true, "kinetic_energy": "O 69%, P 26%", "motion": "bends PO₄ groups"}, {"frequency_cm-1": 570, "symmetry": "E2", "relative_intensity": null, "raman_active": true, "kinetic_energy": "O 68%, P 25%", "motion": "bends PO₄ groups"}, {"frequency_cm-1": 571, "symmetry": "B", "relative_intensity": null, "raman_active": false, "kinetic_energy": "O 67%, P 24%", "motion": "bends PO₄ groups"}, {"frequency_cm-1": 573, "symmetry": "A (∥ c)", "relative_intensity": 8, "raman_active": true, "kinetic_energy": "O 71%, P 26%", "motion": "bends PO₄ groups"}, {"frequency_cm-1": 586, "symmetry": "E1 (⊥ c)", "relative_intensity": 9, "raman_active": true, "kinetic_energy": "O 72%, P 20%", "motion": "bends PO₄ groups"}, {"frequency_cm-1": 586, "symmetry": "E2", "relative_intensity": null, "raman_active": true, "kinetic_energy": "O 72%, P 20%", "motion": "bends PO₄ groups"}, {"frequency_cm-1": 587, "symmetry": "B", "relative_intensity": null, "raman_active": false, "kinetic_energy": "O 72%, P 20%", "motion": "bends PO₄ groups"}, {"frequency_cm-1": 618, "symmetry": "A (∥ c)", "relative_intensity": 7, "raman_active": true, "kinetic_energy": "O 48%, Li 36%, P 16%", "motion": "bends PO₄ groups"}, {"frequency_cm-1": 631, "symmetry": "B", "relative_intensity": null, "raman_active": false, "kinetic_energy": "O 55%, Li 34%", "motion": "bends PO₄ groups"}, {"frequency_cm-1": 631, "symmetry": "E2", "relative_intensity": null, "raman_active": true, "kinetic_energy": "O 56%, Li 33%", "motion": "bends PO₄ groups"}, {"frequency_cm-1": 631, "symmetry": "E1 (⊥ c)", "relative_intensity": 13, "raman_active": true, "kinetic_energy": "O 57%, Li 31%", "motion": "bends PO₄ groups"}, {"frequency_cm-1": 940, "symmetry": "A (∥ c)", "relative_intensity": 0, "raman_active": true, "kinetic_energy": "O 98%", "motion": "stretches P–O symmetrically"}, {"frequency_cm-1": 941, "symmetry": "E1 (⊥ c)", "relative_intensity": 6, "raman_active": true, "kinetic_energy": "O 98%", "motion": "stretches P–O symmetrically"}, {"frequency_cm-1": 941, "symmetry": "E2", "relative_intensity": null, "raman_active": true, "kinetic_energy": "O 98%", "motion": "stretches P–O symmetrically"}, {"frequency_cm-1": 941, "symmetry": "B", "relative_intensity": null, "raman_active": false, "kinetic_energy": "O 97%", "motion": "stretches P–O symmetrically"}, {"frequency_cm-1": 997, "symmetry": "A (∥ c)", "relative_intensity": 0, "raman_active": true, "kinetic_energy": "O 58%, P 42%", "motion": "stretches P–O antisymmetrically"}, {"frequency_cm-1": 998, "symmetry": "E1 (⊥ c)", "relative_intensity": 100, "raman_active": true, "kinetic_energy": "O 58%, P 42%", "motion": "stretches P–O antisymmetrically"}, {"frequency_cm-1": 999, "symmetry": "E2", "relative_intensity": null, "raman_active": true, "kinetic_energy": "O 58%, P 42%", "motion": "stretches P–O antisymmetrically"}, {"frequency_cm-1": 1000, "symmetry": "B", "relative_intensity": null, "raman_active": false, "kinetic_energy": "O 58%, P 42%", "motion": "stretches P–O antisymmetrically"}, {"frequency_cm-1": 1019, "symmetry": "A (∥ c)", "relative_intensity": 47, "raman_active": true, "kinetic_energy": "O 59%, P 41%", "motion": "stretches P–O antisymmetrically"}, {"frequency_cm-1": 1027, "symmetry": "E1 (⊥ c)", "relative_intensity": 86, "raman_active": true, "kinetic_energy": "O 59%, P 41%", "motion": "stretches P–O antisymmetrically"}, {"frequency_cm-1": 1030, "symmetry": "A (∥ c)", "relative_intensity": 48, "raman_active": true, "kinetic_energy": "O 58%, P 42%", "motion": "stretches P–O antisymmetrically"}, {"frequency_cm-1": 1032, "symmetry": "E2", "relative_intensity": null, "raman_active": true, "kinetic_energy": "O 59%, P 41%", "motion": "stretches P–O antisymmetrically"}, {"frequency_cm-1": 1036, "symmetry": "B", "relative_intensity": null, "raman_active": false, "kinetic_energy": "O 59%, P 40%", "motion": "stretches P–O antisymmetrically"}, {"frequency_cm-1": 1104, "symmetry": "B", "relative_intensity": null, "raman_active": false, "kinetic_energy": "O 56%, P 44%", "motion": "stretches P–O antisymmetrically"}, {"frequency_cm-1": 1107, "symmetry": "E2", "relative_intensity": null, "raman_active": true, "kinetic_energy": "O 56%, P 43%", "motion": "stretches P–O antisymmetrically"}, {"frequency_cm-1": 1112, "symmetry": "E1 (⊥ c)", "relative_intensity": 0, "raman_active": true, "kinetic_energy": "O 57%, P 43%", "motion": "stretches P–O antisymmetrically"}]}, "structure": {"cell": {"a": 4.99, "c": 24.661}, "sites": [["Li", "6a", 0.2802, 0.6108, 0], ["Sr", "6a", 0.0013, 0.0116, 0.3905], ["P", "6a", 0.2918, 0.6801, 0.8005], ["O", "6a", 0.0269, 0.3389, 0.3055], ["O", "6a", 0.0949, 0.6003, 0.1776], ["O", "6a", 0.1032, 0.7499, 0.4742], ["O", "6a", 0.1911, 0.6155, 0.0771]], "relaxed_in": "r²SCAN", "starting_structure": "a calculated one from the Materials Cloud three-dimensional crystals database, as copied in the data set Massive Atomic Diversity"}, "ground_state": {"method": "r²SCAN", "program": "dft", "energy_above_hull_meV_per_atom": 13, "magnetic_order": "none"}, "notes_on_the_results": {"notes": ["The second strongest line, at 1027 cm⁻¹, is 86% as strong as the strongest, so a small error could make them change places.", "The Born charges, as means over directions and each element's atoms, are 1.03 for Li, 2.49 for Sr, 3.26 for P and −1.69 for O. A line's dipole needn't follow from the mean Born charges, since their principal values run from −2.51 to −1.14 for O."]}, "run_times": {"this_property": ["r²SCAN DFPT Γ-point phonons, permittivity and Born charges with their ground state (42 atoms, 25 k-points, further k-points of its own for the field's response): 4.6 min on 16 vCPUs (Intel Xeon)."]}}